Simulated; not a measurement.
{"property": "hyperfine couplings of a paramagnetic defect, as ESR and ENDOR would see them", "host": "4H-SiC", "formula": "SiC", "defect": "F on a site of C next to a vacancy of Si", "symbol": "F_C–v_Si", "charge": 1, "spin_S": "1", "lies_on": "the hexagonal site of Si and the quasi-cubic site of C", "method": "Every coupling is calculated by DFT, and not measured, in the plane-wave PAW program VASP 6.6.1 (a patched build), with the tensors as in Szász, Hornos, Marsman and Gali (Phys. Rev. B 88, 075202). Each is under its method's name: the screened hybrid HSE06; DD-PBE0, an unscreened hybrid with a share of 1/ε∞ = 0.151 of exact exchange (with ε∞ from r²SCAN in our DFT code); the meta-GGA r²SCAN; or the GGA PBEsol. With less exact exchange a trapped carrier tends to spread further. The cell has 160 sites, on r²SCAN's lattice from our DFT code, with the Γ point alone, a cutoff of 400 eV and the PAW files C, F and Si_GW. The starting structure and the spin came from an earlier search over sites, shapes and spins, in r²SCAN and HSE06 in our DFT code. HSE06 relaxed it at that spin, aiming at forces under 0.05 eV/Å. Each method was then made self-consistent at that one structure and spin, from HSE06's orbitals. To show the one k-point's error, which is probably smaller in the hybrids, PBEsol was also run on a 2×2×2 Monkhorst–Pack mesh. The contact term includes VASP's perturbative term for the core's polarisation at C and F, which VASP finds with a GGA's potential in every method. It leaves out the frozen core's polarisation at Si. The calculation is scalar-relativistic, with no spin–orbit coupling, and so has no g shift and no orbital term. It has no vibrations either. Nuclear spins, moments and abundances are from EasySpin's table, after Stone (IAEA INDC(NDS)-0658 and 0650).", "lab_check": "For nuclei other than transition-metal guests' own, the method passed its check against 73 measured couplings of 45 centres: HSE06's median error in a coupling's size was 7%, with 65 within 30%. DD-PBE0's was 7%, r²SCAN's 10% and PBEsol's 19%. HSE06's median error in 16 measured quadrupole couplings' sizes was 8%, and 58 of 71 centres had the point group of their source's model. Signs weren't checked, and many of the measured values were read from abstracts or from others' tables. Another 8 measured centres have no finished calculation.", "known_error": "In tests in HSE06 on a few centres, the largest coupling of the atom with the most spin changed by up to 7% in a cell twice as large (5 centres, in SiC, AlN, Si₃N₄ and HfO₂), by up to 3% with a higher cutoff and finer grids (9 centres), and by under 1% when relaxed further (10). In the first two of those tests, weaker couplings changed by up to 11% and 6%. All of those were at the Γ point. For five more centres in smaller cells of InGaZnO₄, In₂O₃ and ZnO, three of them at a mean-value point, the higher cutoff and finer grids changed none by over 4%. In narrower gaps the spin reaches further, and the errors are larger: for Se⁺ in Si, in PBEsol, 512 sites on a mesh changed the nearest Si's coupling by about 20%, and a weaker one by over a factor of two. Each PAW file was tested on a few small radicals or free ions, against all-electron X2C in PySCF in the same functional, with the coupling's operator by our own code. Each isotope below has VASP's error in a for the worst test with s-like spin, and for the worst with pure p or d spin, whose a comes from polarisation alone, where there was such a test. Those errors are percentages of the all-electron HSE06 value, and a positive one lies on the side away from zero. With p or d spin, much of r²SCAN's and PBEsol's difference from HSE06 in a is this error in the core's treatment, so b and the atoms' spins compare the functionals more fairly. The field gradients weren't tested in that way. Quadrupole couplings of B, Zn, Ga, Ge and In may be somewhat off. Searching 61 defects again, with three times the random moves, found a lower state at 7 of their 183 stable charges (4%).", "definitions": "Couplings are for H = S·A·I, with the state's whole spin S, and include the sign of the isotope's magnetic moment. The isotropic part a is the contact term. The axial part b is half of the dipolar principal value of largest size, so an axial tensor has a + 2b along its axis and a − b across it. At g = 2, 28.0 MHz splits a line by 1 mT. Vzz is the electric field gradient's principal value of largest size, and η is |Vxx − Vyy|/|Vzz|. In the methods other than HSE06, b and Vzz are from the principal values whose axes lie nearest to HSE06's. An atom's spin is the net spin, in electrons, of all the space that is nearer to it than to any other atom, so a vacancy's is shared among its neighbours. The parts by angular momentum are those within its PAW sphere, which misses much of a diffuse orbital and can take in some of a neighbour's. Places are in Å from the defect's middle. They and the axes are in the Cartesian frame of the primitive cell below. A small v is a vacancy.", "notes": ["Another state, with Sz = 0, was relaxed too, and in HSE06 lies 0.20 eV above this one. That one has opposed spins, and so is a mixture of spin states, whose own energies usually lie further apart."], "structure_in_HSE06": {"in_words": "One F lies 0.33 Å from a 4-fold site of C, with 2 Si at 1.88 Å. A 4-fold site of Si is empty, 2.14 Å from the F.", "atoms_as_element_x_y_z_spin": ["F 0.90 -0.52 -0.24 0.00", "Si 2.32 0.58 0.32 0.00", "Si 0.66 -2.30 0.32 0.00", "C -0.91 2.42 -0.43 0.53", "C -2.55 -0.42 -0.43 0.53", "C -0.90 0.52 2.28 0.54", "Si 0.63 -0.37 -2.73 0.00"]}, "spin_on_all_atoms_by_element": {"HSE06": {"C": 1.9, "F": 0.0, "Si": 0.1}, "DD-PBE0": {"C": 1.87, "F": 0.0, "Si": 0.12}, "r²SCAN": {"C": 1.91, "F": 0.0, "Si": 0.09}, "PBEsol": {"C": 1.82, "F": 0.01, "Si": 0.18}, "PBEsol on the mesh": {"C": 1.82, "F": 0.01, "Si": 0.17}}, "isotopes": {"¹⁹F": {"I": "1/2", "γ/2π_MHz/T": 40.078, "natural_abundance_percent": 100.0, "tests_on_radicals": {"with s-like spin": {"all_electron_a_in_HSE06_MHz": 999, "VASP's_error_percent": {"HSE06": -1, "r²SCAN": 7, "PBEsol": 0}}, "with pure p spin": {"all_electron_a_in_HSE06_MHz": 153, "VASP's_error_percent": {"HSE06": 32, "r²SCAN": 205, "PBEsol": 59}}, "VASP's_error_in_b_in_HSE06_percent": 1}}, "¹³C": {"I": "1/2", "γ/2π_MHz/T": 10.708, "natural_abundance_percent": 1.07, "tests_on_radicals": {"with s-like spin": {"all_electron_a_in_HSE06_MHz": 288, "VASP's_error_percent": {"HSE06": 1, "r²SCAN": 9, "PBEsol": 5}}, "with pure p spin": {"all_electron_a_in_HSE06_MHz": 83.2, "VASP's_error_percent": {"HSE06": 5, "r²SCAN": 40, "PBEsol": 19}}, "VASP's_error_in_b_in_HSE06_percent": 3}}, "²⁹Si": {"I": "1/2", "γ/2π_MHz/T": -8.465, "natural_abundance_percent": 4.6832, "tests_on_radicals": {"with s-like spin": {"all_electron_a_in_HSE06_MHz": -416, "VASP's_error_percent": {"HSE06": 1, "r²SCAN": -5, "PBEsol": 2}}, "with pure p spin": {"all_electron_a_in_HSE06_MHz": -145, "VASP's_error_percent": {"HSE06": 3, "r²SCAN": -15, "PBEsol": 8}}, "VASP's_error_in_b_in_HSE06_percent": -1}}}, "about_the_shells": "No symmetry was imposed on the runs. The approximate point group has those of the crystal's operations that keep the nearby atoms within 0.07 Å (0.2 Å in a flexible network, if its bonds match), and the main spins and their couplings within 15%, in HSE06 or on a mesh if one was run. Spins and tensors are averaged over it, since the supercell and its k-point often have less symmetry than the defect. Where they split like nuclei by more than that, the group found is too low. A shell is the nuclei of one element that lie about as far from the defect's middle and whose principal values match within about 5% of the largest, by symmetry or by chance. Its values are their mean, and its place, neighbours and axis are those of one of them. Only the defect's own atoms, those with the most spin and the most strongly coupled are given, and none that lies nearly as close to the defect's image in the next cell. The values are for one frozen structure, whose spin can be gathered on fewer atoms than ESR finds. A real centre that hops or tunnels between like distortions shows their average, and one on another of the host's sites may differ.", "approximate_point_group": "Cs", "shells": [{"nucleus": "¹⁹F", "count": 1, "role": "the defect's own", "caution": "Some of these results are doubtful; see the notes after them.", "place_Å": "0.90 -0.52 -0.24", "from_the_nearest_atom_with_the_most_spin_Å": 3.27, "neighbours": "2 Si at 1.88 Å", "spin_on_each_atom": {"HSE06": 0.002, "DD-PBE0": 0.004, "r²SCAN": 0.003, "PBEsol": 0.007, "PBEsol on the mesh": 0.006}, "spin_in_its_sphere_in_HSE06": {"p": 0.001}, "isotropic_a_MHz": {"HSE06": -18.5, "DD-PBE0": -15.0, "r²SCAN": -15.7, "PBEsol": -7.83, "PBEsol on the mesh": -15.4}, "core's_part_of_a_in_HSE06_MHz": -1.2, "axial_b_MHz": {"HSE06": -0.99, "DD-PBE0": -0.93, "r²SCAN": -1.13, "PBEsol": -0.97, "PBEsol on the mesh": -0.64}, "principal_values_in_HSE06_MHz": [-20.4, -17.9, -17.1], "axis_of_b_in_HSE06": "0.84 -0.48 0.27", "notes_on_the_results": {"caution": ["Between the one k-point and the mesh, PBEsol differs by over a third in this shell's largest hyperfine coupling, so every method is rough there."]}}, {"nucleus": "¹³C", "count": 3, "role": "the one with the most spin in HSE06", "place_Å": "-0.91 2.42 -0.43", "neighbours": "3 Si at 1.83 Å", "spin_on_each_atom": {"HSE06": 0.535, "DD-PBE0": 0.52, "r²SCAN": 0.531, "PBEsol": 0.482, "PBEsol on the mesh": 0.486}, "spin_in_its_sphere_in_HSE06": {"s": 0.028, "p": 0.267}, "isotropic_a_MHz": {"HSE06": 68.4, "DD-PBE0": 63.1, "r²SCAN": 84.1, "PBEsol": 54.8, "PBEsol on the mesh": 55.6}, "core's_part_of_a_in_HSE06_MHz": -26.2, "axial_b_MHz": {"HSE06": 23.2, "DD-PBE0": 22.6, "r²SCAN": 23.8, "PBEsol": 20.4, "PBEsol on the mesh": 20.6}, "principal_values_in_HSE06_MHz": [115, 45.6, 44.9], "axis_of_b_in_HSE06": "0.04 0.94 -0.34"}, {"nucleus": "²⁹Si", "count": 2, "place_Å": "-2.44 3.16 0.25", "from_the_nearest_atom_with_the_most_spin_Å": 1.83, "neighbours": "4 C at 1.83 to 1.91 Å", "spin_on_each_atom": {"HSE06": 0.002, "DD-PBE0": 0.004, "r²SCAN": 0.001, "PBEsol": 0.008, "PBEsol on the mesh": 0.008}, "spin_in_its_sphere_in_HSE06": {"s": -0.003, "p": -0.006, "d": 0.007}, "isotropic_a_MHz": {"HSE06": 12.9, "DD-PBE0": 11.7, "r²SCAN": 12.6, "PBEsol": 9.75, "PBEsol on the mesh": 9.47}, "axial_b_MHz": {"HSE06": 0.11, "DD-PBE0": 0.08, "r²SCAN": 0.1, "PBEsol": 0.0, "PBEsol on the mesh": 0.01}, "principal_values_in_HSE06_MHz": [13.1, 12.9, 12.7], "axis_of_b_in_HSE06": "-0.24 0.95 -0.21"}, {"nucleus": "²⁹Si", "count": 1, "place_Å": "0.62 -0.36 2.76", "from_the_nearest_atom_with_the_most_spin_Å": 1.82, "neighbours": "4 C at 1.82 to 1.90 Å", "spin_on_each_atom": {"HSE06": 0.015, "DD-PBE0": 0.016, "r²SCAN": 0.012, "PBEsol": 0.019, "PBEsol on the mesh": 0.019}, "spin_in_its_sphere_in_HSE06": {"s": -0.003, "p": -0.004, "d": 0.01}, "isotropic_a_MHz": {"HSE06": 12.0, "DD-PBE0": 10.7, "r²SCAN": 11.5, "PBEsol": 8.61, "PBEsol on the mesh": 9.28}, "axial_b_MHz": {"HSE06": -0.64, "DD-PBE0": -0.63, "r²SCAN": -0.62, "PBEsol": -0.55, "PBEsol on the mesh": -0.64}, "principal_values_in_HSE06_MHz": [13.1, 12.1, 10.7], "axis_of_b_in_HSE06": "0.84 -0.49 -0.23"}, {"nucleus": "²⁹Si", "count": 2, "place_Å": "-0.91 2.29 2.75", "from_the_nearest_atom_with_the_most_spin_Å": 1.83, "neighbours": "4 C at 1.83 to 1.91 Å", "spin_on_each_atom": {"HSE06": 0.005, "DD-PBE0": 0.007, "r²SCAN": 0.003, "PBEsol": 0.011, "PBEsol on the mesh": 0.011}, "spin_in_its_sphere_in_HSE06": {"s": -0.003, "p": -0.005, "d": 0.007}, "isotropic_a_MHz": {"HSE06": 12.2, "DD-PBE0": 11.0, "r²SCAN": 11.8, "PBEsol": 9.17, "PBEsol on the mesh": 9.31}, "axial_b_MHz": {"HSE06": -0.29, "DD-PBE0": -0.3, "r²SCAN": -0.27, "PBEsol": -0.29, "PBEsol on the mesh": -0.3}, "principal_values_in_HSE06_MHz": [12.7, 12.3, 11.6], "axis_of_b_in_HSE06": "-0.18 0.95 -0.26"}, {"nucleus": "²⁹Si", "count": 2, "place_Å": "-0.93 2.29 -2.26", "from_the_nearest_atom_with_the_most_spin_Å": 1.83, "neighbours": "4 C at 1.83 to 1.90 Å", "spin_on_each_atom": {"HSE06": 0.01, "DD-PBE0": 0.012, "r²SCAN": 0.008, "PBEsol": 0.015, "PBEsol on the mesh": 0.014}, "spin_in_its_sphere_in_HSE06": {"s": -0.002, "p": -0.004, "d": 0.009}, "isotropic_a_MHz": {"HSE06": 11.3, "DD-PBE0": 10.1, "r²SCAN": 10.9, "PBEsol": 8.12, "PBEsol on the mesh": 7.9}, "axial_b_MHz": {"HSE06": -0.47, "DD-PBE0": -0.47, "r²SCAN": -0.45, "PBEsol": -0.42, "PBEsol on the mesh": -0.41}, "principal_values_in_HSE06_MHz": [12.1, 11.4, 10.3], "axis_of_b_in_HSE06": "-0.05 0.47 0.88"}, {"nucleus": "²⁹Si", "count": 2, "place_Å": "0.61 3.17 0.26", "from_the_nearest_atom_with_the_most_spin_Å": 1.83, "neighbours": "4 C at 1.83 to 1.90 Å", "spin_on_each_atom": {"HSE06": 0.011, "DD-PBE0": 0.012, "r²SCAN": 0.009, "PBEsol": 0.016, "PBEsol on the mesh": 0.015}, "spin_in_its_sphere_in_HSE06": {"s": -0.002, "p": -0.004, "d": 0.009}, "isotropic_a_MHz": {"HSE06": 10.4, "DD-PBE0": 9.2, "r²SCAN": 9.98, "PBEsol": 7.06, "PBEsol on the mesh": 6.86}, "axial_b_MHz": {"HSE06": -0.59, "DD-PBE0": -0.6, "r²SCAN": -0.57, "PBEsol": -0.56, "PBEsol on the mesh": -0.53}, "principal_values_in_HSE06_MHz": [11.4, 10.6, 9.19], "axis_of_b_in_HSE06": "0.85 0.02 0.53"}, {"nucleus": "¹³C", "count": 4, "place_Å": "-0.90 4.07 -2.91", "from_the_nearest_atom_with_the_most_spin_Å": 2.98, "neighbours": "4 Si at 1.88 to 1.90 Å", "spin_on_each_atom": {"HSE06": 0.029, "DD-PBE0": 0.03, "r²SCAN": 0.03, "PBEsol": 0.033, "PBEsol on the mesh": 0.032}, "spin_in_its_sphere_in_HSE06": {"s": 0.002, "p": 0.016}, "isotropic_a_MHz": {"HSE06": 6.56, "DD-PBE0": 6.37, "r²SCAN": 7.54, "PBEsol": 6.09, "PBEsol on the mesh": 6.44}, "core's_part_of_a_in_HSE06_MHz": -1.52, "axial_b_MHz": {"HSE06": 1.6, "DD-PBE0": 1.64, "r²SCAN": 1.69, "PBEsol": 1.74, "PBEsol on the mesh": 1.7}, "principal_values_in_HSE06_MHz": [9.76, 5.01, 4.91], "axis_of_b_in_HSE06": "0.02 0.79 -0.61"}], "zero_field_splitting": {"about": "It's for H = D(Sz² − S(S+1)/3) + E(Sx² − Sy²), and has only the electrons' magnetic dipole interaction, in one spin-polarised determinant. That leaves out spin–orbit coupling, which matters beside heavier atoms, or where two spins share one atom or a diatomic. It isn't corrected for spin contamination, which can change it by tens of per cent. A D or an E under about 150 MHz can be wholly the supercell's, and where E is near D/3, D's sign means little. Unless symmetry makes it zero, a small E beside a large D is rough, and is given only as a bound. It missed its check against 8 measured centres in diamond, SiC and h-BN: HSE06's median error in D's size was 42%, with 6 too large, and PBEsol's was 23%.", "D_MHz": {"HSE06": 1942, "DD-PBE0": 1844, "r²SCAN": 2024, "PBEsol": 1717}, "size_of_E_MHz": {"HSE06": 32, "DD-PBE0": 32, "r²SCAN": 34, "PBEsol": 33}, "axis_in_HSE06": "0.82 -0.47 -0.33"}, "agreement_between_methods": {"about": "Each is against HSE06. The overlap is 1 − Σ|s − s′|/Σ(|s| + |s′|) over all atoms, and is 1 where their spins are the same. The counts and the mean are over the shells above that have a principal value of 5 MHz or more in HSE06, and the mean is of the changes' sizes, in the principal value whose axis lies nearest to that of HSE06's largest.", "DD-PBE0": {"overlap_of_the_atoms'_spins": 0.98, "shells_with_the_same_sign_of_a": "8 of 8", "same_strongest_shell": true, "mean_change_in_the_largest_principal_value_percent": 9}, "r²SCAN": {"overlap_of_the_atoms'_spins": 0.99, "shells_with_the_same_sign_of_a": "8 of 8", "same_strongest_shell": true, "mean_change_in_the_largest_principal_value_percent": 7}, "PBEsol": {"overlap_of_the_atoms'_spins": 0.92, "shells_with_the_same_sign_of_a": "8 of 8", "same_strongest_shell": true, "mean_change_in_the_largest_principal_value_percent": 26}}, "host_crystal": {"space_group": "P6_3mc", "primitive_cell_Å": ["3.0779 0.0000 0.0000", "-1.5390 2.6655 0.0000", "0.0000 0.0000 10.0772"], "supercell_matrix": [[0, 4, 0], [2, -1, -1], [-5, -2, 0]], "nearest_image_Å": 12.3}, "run_times": ["a rough start in PBEsol or PBEsol+U, an HSE06 relaxation, and the couplings in HSE06 and then in the three other methods, and in PBEsol on a mesh, in VASP (159 atoms): 4,173 s on 16 vCPUs (AMD EPYC).", "a rough start in PBEsol or PBEsol+U and an HSE06 relaxation of the other state, in VASP (159 atoms): 1,838 s on 16 vCPUs (AMD EPYC)."]}